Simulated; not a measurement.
{"film": "amorphous InGaZnO₄ (cooled at 270 K/ps)", "defect": "one H in an oxygen vacancy", "method": "Plane-wave PAW DFT in VASP 6.6.1, with the potentials In_d, Ga_d_GW, Zn, O and H, at 450 eV, in a periodic amorphous cell of about 72 metal atoms, made self-consistent at the one k-point (¼, ¼, ¼). Each run begins with a rough one in PBEsol, which in a charged cell gives a BRMIX warning, as it starts from neutral atoms. Every run is a single point at a structure that r²SCAN relaxed in our DFT code, in a cell that a learned potential had quenched. A defect's structure is a minimum from a search about one site. It needn't be the lowest there, nor its charge the stable one. The cell has one defect for about 100 O, and a uniform background cancels any charge. Its O are matched to the perfect film's by the least movement, which also names any vacant site, and a distance from the defect is from the nearest of that site and its H. r²SCAN and LAK are meta-GGAs, and HSE06 is a screened hybrid. A shift is a core electron's binding energy, as XPS sees it, less its element's mean in the perfect cell. An initial-state shift has no hole, and is that of the depth of r²SCAN's 1s level, for the metals too. A shift with the hole comes from the cost in total energy of taking an electron from one atom's O 1s, In 3d, Ga 2p or Zn 2p shell and out of the cell, while the valence electrons relax, without spin, and the atoms and the other core electrons are held. That cost less the 1s level's depth is set against its mean over eight O, or two atoms of that metal, drawn at random from the perfect cell, and the difference is added to the initial-state shift. A defect's cell is aligned with the perfect one on the levels of the half of the atoms that lie furthest from the defect. The atoms described are any hydroxyl's O, the nearest metal to any H on metal and, where electrons are trapped, the nearby metal or pair of metals whose spheres gain most s electrons in r²SCAN. Beside an H, those must also match the metals that hold the electrons in our DFT code. If that leaves no O or no metal, the most changed one is added, which is that within 4 Å whose 1s level the defect moves most, up or down. In, Ga and Zn count as bonded to O within 2.65, 2.35 and 2.5 Å, and to H within 2.45, 2.2 and 2.25, and H to O within 1.3.", "film's_making": "The film is modelled by 8 cubic, periodic and stoichiometric cells of 168 atoms, with no surface and no hydrogen of their own. A learned potential cooled each from a melt, at 270 K/ps from 1,900 to 700 K, at no pressure. r²SCAN relaxed the cells to zero pressure, though a cube keeps a shear stress of about 1 GPa, and aged them: it put a vacancy (neutral, and +2) or a proton at each O, or a hydride beside each metal atom, relaxed, undid that and relaxed again, and kept any form that was over 0.04 eV lower with no O–O or metal–metal bond. A wider search can still find lower ones. A sputtered or ALD film isn't made so, and its structure may differ.", "known_errors": "An initial-state shift can have the wrong sign beside a defect: in our first 450 or so defects, r²SCAN's hole added 0.4 to 1.0 eV at a hydroxyl, and took 0.3 to 1.0 eV from a metal with trapped electrons, 0.2 ± 0.1 from a hydride's metal and 0.1 ± 0.2 from an O beside a vacancy. Beside a charged defect that was alone, with no free carriers, the shifts would be roughly 0.2 eV higher for each positive charge and lower for each negative one, which can be 100% of them, and that isn't added. The few drawn atoms leave the zero of the shifts with a hole unsure by about 0.04 eV, or 8% of a shift of 0.5 eV. In five defects' cells, a cutoff of 600 eV or four k-points moved r²SCAN's shifts by at most 0.01 eV, or 2% of their mean size. Between gases, such shifts were within about 5% of those of PySCF with all electrons, though each metal had only two or three gases. No larger cell was tried, and no second code has repeated a film.", "lab_check": "Against hydroxyls' measured O 1s shifts in eight crystalline hydroxides and oxyhydroxides, r²SCAN's were 14% (0.16 eV) off on average, mostly too small, which passes our bar of 25%. LAK's and HSE06's were 12% off. In amorphous InGaZnO₄, ZnGa₂O₄ and ZnAl₂O₄, seven separations of O 1s from a metal's line, less the same in that metal's own oxide, were 92% (0.23 eV) off in r²SCAN, which misses that bar, though the sources themselves scatter by 0.1 to 0.3 eV. The shifts of metal–metal bonds in GaSe and InSe had the right sign and were 33% too small, but are too few for a test. No shift at a vacancy or a hydride was checked.", "series": "XPS shifts: single H atoms in oxygen vacancies in amorphous InGaZnO₄ (cooled at 270 K/ps)", "cell": {"name": "cell 4, site 84", "atoms_with_no_defect": "In24 Ga24 Zn24 O96", "side_Å": 12.87, "film's_density_g/cm³": 5.75}, "charge": "+1", "hydrogen_is": "H on metal", "metals_about_the_vacant_site_in_the_perfect_film": "InGaZn", "atoms_within_4_Å_of_the_defect_or_described_below,_by_their_numbers_in_this_cell,_xyz_in_Å": "the vacant site: -0.05 -0.20 -0.33; H 167: 0.00 0.00 0.00; Ga 34: -1.44 0.98 0.45; In 20: 1.85 -0.45 0.50; O 110: 2.02 -0.96 -1.55; O 155: -2.38 0.45 -1.09; O 78: -1.24 0.07 2.22; O 89: -0.49 2.59 0.25; Zn 51: 0.42 -1.36 -2.69; O 127: 1.18 -1.81 1.90; In 19: -2.69 -1.65 -0.90; O 83: -1.50 -2.69 0.74; O 102: -1.33 -2.05 -2.55; O 116: 2.70 1.31 1.05; Ga 43: 0.29 -3.26 1.15; Zn 59: -2.35 -1.56 2.18; Ga 37: 0.29 3.33 -1.28; O 143: -0.05 2.38 -2.89; O 154: 1.11 -3.74 -0.44; O 119: -3.03 1.86 1.22; O 136: 2.08 2.96 -1.37; O 128: 0.97 -0.09 -4.07", "about_this_form": ["The perfect film here is a lower form of the cell, to which the search for this defect led, though the drawn atoms are the first form's."], "atoms": [{"line": "O 1s of atom 110", "is": "the most changed O within 4 Å", "neighbours_(and_how_many_O_each_metal_has)": "Zn at 2.00 Å (4 O), Zn at 2.00 Å (4 O), In at 2.11 Å (4 O), In at 2.16 Å (5 O)", "from_the_defect_Å": 2.52, "in_the_perfect_film": "Zn at 1.95 Å (4 O), Zn at 2.07 Å (4 O), In at 2.11 Å (5 O), In at 2.14 Å (5 O)", "moved_from_there_Å": 0.17, "initial-state_shift_in_r²SCAN_eV": 0.62, "of_which_the_change_from_the_perfect_film_eV": 0.44, "shift_with_the_hole_eV": {"r²SCAN": 0.49, "LAK": 0.48, "HSE06": 0.52}}, {"line": "Ga 2p of atom 34", "is": "the nearest metal to an H on metal", "neighbours": "O at 1.88, 1.88, 1.98 and 1.99 Å; H at 1.80 Å; nearest metal In at 2.99 Å", "from_the_defect_Å": 1.8, "in_the_perfect_film": "O at 1.88, 1.88, 1.91, 2.05 and 2.05 Å; nearest metal In at 3.02 Å", "moved_from_there_Å": 0.12, "initial-state_shift_in_r²SCAN_eV": 0.25, "of_which_the_change_from_the_perfect_film_eV": 0.42, "shift_with_the_hole_eV": {"r²SCAN": 0.02, "LAK": 0.04, "HSE06": 0.02}}], "other_atoms_within_4_Å": {"columns": "the atom (and its neighbours), its distance from the defect in Å, its initial-state shift in r²SCAN, and the change in that from the perfect film, in eV", "rows": ["In 20 (4 O and 1 H, was 5 O) 1.96 0.23 0.48", "O 155 (InGa2) 2.53 -0.12 0.34", "O 78 (Ga2Zn) 2.54 0.24 0.14", "O 89 (InGa2) 2.65 0.03 0.11", "Zn 51 (4 O) 2.67 0.40 0.52", "O 127 (In2Ga) 2.87 0.10 0.10", "In 19 (6 O) 3.06 0.07 0.06", "O 83 (InGa2Zn) 3.07 0.49 0.12", "O 102 (In2Zn2) 3.16 0.36 0.31", "O 116 (InGa2) 3.18 0.10 0.10", "Ga 43 (4 O) 3.41 -0.07 0.07", "Zn 59 (4 O) 3.57 0.03 0.05", "Ga 37 (4 O) 3.58 0.04 0.02", "O 143 (Ga2Zn) 3.64 0.36 -0.02", "O 154 (In2Ga) 3.72 -0.10 0.09", "O 119 (InGa3) 3.76 -0.18 0.08", "O 136 (Ga2) 3.87 -0.33 -0.04", "O 128 (InZn3) 3.89 0.27 0.02"]}, "initial-state_shifts_in_r²SCAN_of_the_cell's_95_O": {"mean_change_from_the_perfect_film_of_the_13_within_4_Å_eV": 0.14, "greatest_eV": {"here": 0.91, "at_the_same_sites_in_the_perfect_film": 0.89}, "number_over_+0.8_eV": {"here": 3, "at_the_same_sites_in_the_perfect_film": 2}}, "rough_addition_to_the_shifts_beside_the_defect_if_it_were_alone,_with_no_background_or_free_carriers,_as_a_point_charge_in_the_film's_calculated_static_permittivity_eV": 0.21, "mean_seconds_for_one_hole_on_16_vCPUs,_with_the_last_two_starting_from_r²SCAN's_orbitals": {"the start in PBEsol": 616, "r²SCAN": 1302, "LAK": 1186, "HSE06": 3805}, "run_times": ["r²SCAN ground state, with core levels and field gradients, in VASP, 2 runs (168 atoms): 589 to 1,276 s each on 16 vCPUs (AMD EPYC, Intel Xeon).", "single points with a core hole in r²SCAN, then LAK, then HSE06, in VASP, 2 runs (168 atoms): 6,723 to 7,098 s each on 16 vCPUs (Intel Xeon).", "LAK ground state, with core levels and field gradients, in VASP (168 atoms): 999 s on 16 vCPUs (AMD EPYC).", "HSE06 ground state, with core levels and field gradients, in VASP (168 atoms): 4,289 s on 16 vCPUs (AMD EPYC)."]}